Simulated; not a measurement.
{"material": "amorphous Hf₀.₈Ca₀.₂O₁.₈ on GaN", "family": "amorphous insulators on GaN and silicon carbide", "design": {"channel": "GaN", "host": "Hf", "guest": "Ca", "share": 0.2, "nitrogen": 0}, "what": "one cell of amorphous Hf₀.₈Ca₀.₂O₁.₈", "formula": "Ca7Hf28O63", "method": "Quenched from the melt with the learned potential PET-MAD, which also gave the vibrations, and relaxed with its cell in r²SCAN (our DFT code). The gap with vibrations is from one snapshot, so its difference from the gap at rest is noisy. A gap is at Γ. It passes over one filled level for every 20 anions, and up to as many empty ones that are spread over fewer than ten atoms. The optical permittivity is from r²SCAN in VASP.", "check_against_measurements": {"summary": "Barriers for holes were compared with 18 photoemission values from three groups, mostly of simple oxides on GaN. A change of insulator within one group's values was 0.63 eV off, against 1.03 eV for predicting no change, but among the metal oxides alone it was hardly better than predicting no change. Barriers for electrons failed the same check (1.6 eV off, no better than no change), and oxynitrides, the interface's own dipole and the other properties are unchecked.", "properties": {"barrier for holes": {"bar": "missed, with an error in a change of 0.63 eV, where 0.5 was allowed and predicting no change gives 1.03", "least_change_taken_as_resolved": "0.65 eV"}}, "failed": {"barrier for electrons": "an error in a change of 1.63 eV, against a bar of 0.50 and 1.60 for predicting no change"}}, "caveats": ["The hybrid's gaps of these glasses can miss those of real films by about 2 eV either way. Silica's is 9.9 eV against a measured 8.9 (Afanas'ev and Stesmans, 2000), and MgO's barriers on GaN are 2.3 eV for holes and 0.1 for electrons, against a measured 1.2 and 2.8 (Supardan and colleagues, 2019)."], "caution": "Some of these results are doubtful; see the notes after them.", "quench_ps": 14.4, "partly_crystallised": false, "density_g_cm3": 7.821, "optical_permittivity_zz": 3.868, "gap_ev": {"r2scan": 4.69, "hse06": 5.729, "dielectric_dependent_pbe0": 6.553, "dielectric_dependent_pbe0_with_vibrations": 6.261}, "cations": {"Ca": {"anions_around": 6.0, "median_bond_angstrom": 2.381}, "Hf": {"anions_around": 6.036, "median_bond_angstrom": 2.097}}, "largest_force_left_ev_angstrom": 0.018, "structure_from_learned_potential": {"lattice_angstrom": [[10.997, 0.0, 0.0], [0.0, 10.997, 0.0], [0.0, 0.0, 10.997]], "sites_fractional": [["O", 0.8481, 0.068, 0.5987], ["Hf", 0.0348, 0.4207, 0.9308], ["Hf", 0.6294, 0.1932, 0.2404], ["Hf", 0.7226, 0.5502, 0.8553], ["O", 0.7957, 0.7143, 0.9117], ["O", 0.2006, 0.2188, 0.5932], ["O", 0.918, 0.7086, 0.537], ["Hf", 0.858, 0.0013, 0.0873], ["Ca", 0.6475, 0.5144, 0.5577], ["Hf", 0.7073, 0.55, 0.2744], ["O", 0.7423, 0.9072, 0.4741], ["O", 0.2336, 0.9295, 0.3134], ["Hf", 0.0535, 0.0794, 0.5646], ["Hf", 0.5683, 0.2863, 0.8049], ["O", 0.9141, 0.0768, 0.9361], ["O", 0.7672, 0.1588, 0.1266], ["O", 0.5561, 0.0345, 0.2188], ["O", 0.6905, 0.1911, 0.9013], ["Hf", 0.3441, 0.8394, 0.9422], ["O", 0.4189, 0.197, 0.7351], ["Hf", 0.9434, 0.5413, 0.5876], ["Ca", 0.8822, 0.31, 0.3335], ["O", 0.7469, 0.1679, 0.3789], ["O", 0.2357, 0.7967, 0.0869], ["O", 0.6208, 0.6643, 0.1734], ["Hf", 0.8454, 0.8737, 0.6395], ["O", 0.3332, 0.404, 0.4953], ["O", 0.1109, 0.4858, 0.5199], ["O", 0.9867, 0.9156, 0.4853], ["Hf", 0.8673, 0.7932, 0.3674], ["O", 0.0647, 0.5815, 0.0369], ["O", 0.9796, 0.8517, 0.0603], ["Hf", 0.9123, 0.6769, 0.0513], ["O", 0.8013, 0.5235, 0.6981], ["O", 0.7556, 0.9679, 0.7762], ["O", 0.7023, 0.9153, 0.0203], ["Hf", 0.6485, 0.8419, 0.8578], ["O", 0.5234, 0.9783, 0.5405], ["O", 0.2187, 0.9193, 0.8351], ["O", 0.3319, 0.4775, 0.2392], ["O", 0.8397, 0.4712, 0.4546], ["Hf", 0.2833, 0.321, 0.7209], ["O", 0.0161, 0.1272, 0.7294], ["O", 0.5198, 0.2035, 0.4048], ["O", 0.3977, 0.5642, 0.0217], ["Ca", 0.1149, 0.0882, 0.8935], ["O", 0.686, 0.7764, 0.6684], ["O", 0.791, 0.8884, 0.234], ["Ca", 0.3678, 0.0022, 0.6854], ["O", 0.4807, 0.9079, 0.8308], ["O", 0.9763, 0.3017, 0.0692], ["Hf", 0.1549, 0.8318, 0.4448], ["O", 0.4658, 0.661, 0.5523], ["O", 0.0423, 0.5704, 0.7777], ["O", 0.0013, 0.0699, 0.196], ["O", 0.8527, 0.5019, 0.987], ["O", 0.8875, 0.3197, 0.8498], ["O", 0.7068, 0.684, 0.4117], ["Hf", 0.3001, 0.5871, 0.5365], ["O", 0.4012, 0.3672, 0.8865], ["O", 0.8728, 0.6385, 0.2285], ["O", 0.5689, 0.4678, 0.3704], ["O", 0.9891, 0.841, 0.7447], ["O", 0.4866, 0.296, 0.1717], ["Hf", 0.1295, 0.9198, 0.1653], ["Hf", 0.7886, 0.312, 0.0167], ["Hf", 0.609, 0.8594, 0.1798], ["Hf", 0.1268, 0.734, 0.7724], ["O", 0.0722, 0.3735, 0.2852], ["Ca", 0.3948, 0.682, 0.2054], ["Hf", 0.4289, 0.3557, 0.3465], ["O", 0.2024, 0.0746, 0.0846], ["Hf", 0.675, 0.0952, 0.5232], ["O", 0.307, 0.5033, 0.7074], ["Hf", 0.3682, 0.397, 0.0727], ["O", 0.0432, 0.7882, 0.2969], ["Ca", 0.1192, 0.5696, 0.243], ["O", 0.4748, 0.8276, 0.0676], ["O", 0.674, 0.2162, 0.6638], ["Hf", 0.5825, 0.8004, 0.5001], ["O", 0.6404, 0.4088, 0.946], ["O", 0.1977, 0.3484, 0.0576], ["O", 0.1904, 0.7251, 0.6056], ["O", 0.3032, 0.695, 0.8425], ["O", 0.0193, 0.2062, 0.4448], ["O", 0.5734, 0.6644, 0.8604], ["Hf", 0.1599, 0.3229, 0.4416], ["O", 0.7369, 0.38, 0.1958], ["O", 0.2495, 0.6744, 0.3822], ["O", 0.5031, 0.8261, 0.3354], ["Hf", 0.1195, 0.223, 0.1707], ["Hf", 0.8369, 0.1435, 0.7808], ["Ca", 0.401, 0.0308, 0.3614], ["O", 0.2641, 0.2335, 0.3116], ["O", 0.211, 0.9767, 0.5477], ["O", 0.5654, 0.4584, 0.7348], ["O", 0.1483, 0.3126, 0.8326], ["Hf", 0.4288, 0.5546, 0.8416]]}, "structure_after_r2scan": {"lattice_angstrom": [[11.057, 0.036, -0.118], [0.036, 10.618, 0.033], [-0.118, 0.033, 11.369]], "sites_fractional": [["O", 0.8478, 0.0726, 0.6042], ["Hf", 0.0383, 0.4244, 0.9396], ["Hf", 0.6248, 0.2108, 0.2419], ["Hf", 0.7422, 0.536, 0.8389], ["O", 0.8106, 0.7088, 0.8942], ["O", 0.1984, 0.2252, 0.5988], ["O", 0.9128, 0.7084, 0.5277], ["Hf", 0.8605, 0.0041, 0.094], ["Ca", 0.6376, 0.4898, 0.5472], ["Hf", 0.7042, 0.5513, 0.2733], ["O", 0.743, 0.9141, 0.4765], ["O", 0.2334, 0.9327, 0.3218], ["Hf", 0.0517, 0.0821, 0.5769], ["Hf", 0.5661, 0.2746, 0.808], ["O", 0.9073, 0.0869, 0.9455], ["O", 0.7639, 0.1604, 0.1351], ["O", 0.5542, 0.0477, 0.2168], ["O", 0.6913, 0.1804, 0.9013], ["Hf", 0.3519, 0.797, 0.9578], ["O", 0.4124, 0.1768, 0.7543], ["Hf", 0.9264, 0.5291, 0.5506], ["Ca", 0.8914, 0.2845, 0.3048], ["O", 0.7385, 0.1825, 0.3835], ["O", 0.2351, 0.7791, 0.1053], ["O", 0.6064, 0.6712, 0.1808], ["Hf", 0.847, 0.8708, 0.6365], ["O", 0.3226, 0.4207, 0.4665], ["O", 0.0997, 0.4838, 0.5198], ["O", 0.9844, 0.9237, 0.4835], ["Hf", 0.8645, 0.8022, 0.3645], ["O", 0.057, 0.5809, 0.0556], ["O", 0.9828, 0.8554, 0.0677], ["Hf", 0.9071, 0.6776, 0.0508], ["O", 0.8082, 0.5097, 0.6759], ["O", 0.7667, 0.962, 0.7788], ["O", 0.7111, 0.8962, 0.0251], ["Hf", 0.6603, 0.835, 0.8572], ["O", 0.5262, 0.9822, 0.5465], ["O", 0.2105, 0.8842, 0.8703], ["O", 0.3327, 0.501, 0.2193], ["O", 0.8269, 0.4647, 0.4223], ["Hf", 0.2745, 0.303, 0.7415], ["O", 0.0157, 0.1238, 0.7393], ["O", 0.5119, 0.2157, 0.3943], ["O", 0.3913, 0.5983, 0.99], ["Ca", 0.1057, 0.0643, 0.9028], ["O", 0.6886, 0.7751, 0.6638], ["O", 0.7873, 0.9094, 0.2418], ["Ca", 0.3812, 0.9749, 0.6959], ["O", 0.4855, 0.8886, 0.8534], ["O", 0.9767, 0.3021, 0.0746], ["Hf", 0.1505, 0.836, 0.4503], ["O", 0.4685, 0.6594, 0.5548], ["O", 0.0647, 0.5719, 0.8192], ["O", 0.0033, 0.0782, 0.202], ["O", 0.8521, 0.5004, 0.9886], ["O", 0.8813, 0.3286, 0.8509], ["O", 0.7065, 0.6871, 0.409], ["Hf", 0.2993, 0.5908, 0.5428], ["O", 0.4057, 0.3728, 0.8863], ["O", 0.8592, 0.6527, 0.2217], ["O", 0.5631, 0.4702, 0.3601], ["O", 0.9985, 0.8476, 0.73], ["O", 0.4788, 0.3107, 0.1605], ["Hf", 0.1346, 0.9152, 0.1726], ["Hf", 0.7901, 0.3068, 0.0152], ["Hf", 0.608, 0.8687, 0.1789], ["Hf", 0.1348, 0.7356, 0.7712], ["O", 0.0754, 0.3747, 0.2863], ["Ca", 0.3915, 0.7064, 0.2358], ["Hf", 0.4155, 0.3653, 0.3293], ["O", 0.1994, 0.0713, 0.0874], ["Hf", 0.6784, 0.0988, 0.5232], ["O", 0.3133, 0.478, 0.6937], ["Hf", 0.3701, 0.4242, 0.0613], ["O", 0.0408, 0.7899, 0.3025], ["Ca", 0.1279, 0.579, 0.2414], ["O", 0.458, 0.8511, 0.0883], ["O", 0.6701, 0.2128, 0.6686], ["Hf", 0.5874, 0.7998, 0.5005], ["O", 0.6455, 0.4062, 0.9343], ["O", 0.2039, 0.3617, 0.0588], ["O", 0.1777, 0.7197, 0.6017], ["O", 0.3263, 0.6995, 0.7924], ["O", 0.0117, 0.212, 0.4576], ["O", 0.5925, 0.6518, 0.8505], ["Hf", 0.157, 0.3224, 0.4424], ["O", 0.7317, 0.3835, 0.1858], ["O", 0.2518, 0.6789, 0.3907], ["O", 0.5109, 0.8401, 0.3416], ["Hf", 0.129, 0.2279, 0.1667], ["Hf", 0.8368, 0.1446, 0.7829], ["Ca", 0.4053, 0.0354, 0.3601], ["O", 0.2626, 0.2325, 0.3103], ["O", 0.2085, 0.9739, 0.5636], ["O", 0.5699, 0.446, 0.7249], ["O", 0.1453, 0.2972, 0.8515], ["Hf", 0.4404, 0.5535, 0.8165]]}, "notes_on_the_results": {"known_limit": "Against 12 measured cases on GaN and SiC, ten of this method's conduction edges were within about 0.8 eV, as often high as low. MgO's was about 3 eV too low, and that of an oxide of Al and Ti 1.5 eV too high. So a change in the barrier for electrons between insulators was no better than predicting none. "}, "run_times": ["r²SCAN and HSE06 on the channel's crystal in our DFT code (4 atoms): 11 s on 16 vCPUs (Intel Xeon).", "melt, quench and vibrations of the glass with PET-MAD, 6 runs (98 atoms): 2,226 to 2,984 s each on 4 vCPUs (AMD EPYC).", "r²SCAN relaxation of the glass in our DFT code, 6 runs (98 atoms): 132 to 1,008 s each on 16 vCPUs (AMD EPYC, Intel Xeon).", "levels of the glass in our DFT code, once with HSE06 and twice with dielectric-dependent PBE0, 6 runs (98 atoms): 414 to 530 s each on 16 vCPUs (AMD EPYC).", "melt and quench of the insulator on the channel with PET-MAD, 10 runs (289 atoms): 1,021 to 2,024 s each on 16 vCPUs (AMD EPYC, Intel Xeon).", "r²SCAN relaxation of the stack in our DFT code, 10 runs (379 atoms): 470 to 674 s each on 16 vCPUs (AMD EPYC, Intel Xeon)."]}